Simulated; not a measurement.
{"formula": "Rb2PtI4Br2", "space_group": "I4/mmm", "property": "Bader charges", "method": {"name": "r²SCAN+rVV10, with Bader's analysis of the density", "program": "our DFT code", "known_error": "In our tests on over 100 crystals, our DFT code's and VASP's mean charges of an element differed by 0.01 e in the median, and by about 0.3 e at most, in perchlorates, where our DFT code's match a calculation with all the electrons."}, "notes": ["A Bader charge is not an oxidation state: in a salt it's usually smaller, and in an alloy it also counts how the atoms share the space.", "Our own script averages the atoms' charges, and gives any maximum of the density on a bond between two like atoms of a non-metal or metalloid to those atoms.", "The values leave out spin–orbit coupling."], "caution": "The crystal's structure or ground state is in some doubt; see the notes after the results.", "structure": {"cell": {"a": 7.81, "c": 10.7}, "sites": [["Rb", "4d", 0, 0.5, 0.25], ["Pt", "2a", 0, 0, 0], ["I", "8h", 0.2428, 0.2428, 0], ["Br", "4e", 0, 0, 0.2332]], "relaxed_in": "r²SCAN+rVV10", "starting_structure": "a calculated one from the Alexandria database"}, "values": {"mean_charges_e": {"Rb": 0.85, "Pt": 0.32, "I": -0.29, "Br": -0.43}, "mean_basin_volumes_Å3": {"Rb": 29.2, "Pt": 17.6, "I": 44.3, "Br": 36.5}}, "ground_state": {"method": "r²SCAN+rVV10", "program": "our DFT code", "energy_above_hull_meV_per_atom": 8, "magnetic_order": "none"}, "notes_on_the_results": {"notes": ["The remaining notes are on the crystal's structure and ground state.", "In r²SCAN+rVV10, a gap as narrow as this crystal's is often half the real one, or less."]}, "run_times": {"this_property": ["Our DFT code, r²SCAN+rVV10 single point with Bader charges (9 atoms, 5×5×5 k-mesh): 41 s on 4 vCPUs (Intel Xeon)."]}}